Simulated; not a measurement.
{"formula": "FeB", "space_group": "Pnma", "property": "the elastic constants, and the bulk, shear and Young's moduli, in a hybrid", "method": {"name": "small strains in a hybrid, starting from the crystal as relaxed in r²SCANh", "program": "dft", "run_in": "r²SCANh", "in_general": "The crystal is strained slightly along each independent direction, in the hybrid that relaxed it and its own magnetic order. Each cell's atoms are relaxed on a coarse k-mesh, and r²SCAN's change of stress on a fine one corrects for that, except in a magnetic or correlated insulator, or where a strain nearly closes r²SCAN's gap. The moduli are Hill's means at 0 K. The DFT code relaxes the crystal and each strained cell's atoms, and gives the stresses. Our own scripts combine them and fit the constants.", "caveats": ["Those differ slightly, which adds to the error of any difference between the runs, and can by itself fail a check."]}, "caution": "Some of these results are doubtful; see the notes after them.", "values": {"bulk_modulus_in_GPa": 180, "shear_modulus_in_GPa": 161, "Young's_modulus_in_GPa": 371}, "structure": {"cell": {"a": 5.52, "b": 2.931, "c": 4.141}, "sites": [["Fe", "4c", 0.1761, 0.25, 0.1201], ["B", "4c", 0.0342, 0.25, 0.6077]], "relaxed_in": "r²SCANh", "starting_structure": "a measured one from the Crystallography Open Database"}, "notes_on_the_results": {"notes": ["The DFT code strained the relaxed crystal in r²SCANh. Its largest moment is 2.59 μB. Its stresses are corrected for a coarse k-mesh by runs of r²SCAN. r²SCAN has next to no gap there, so that correction is rough. With unscreened exchange a metal's shear constants may be further off. HSE06 is poor for d metals. In a magnetic alloy or element, r²SCANh has several states of the d orbitals, and one of lower symmetry may lie below this one. In our tests in HSE06 one did in four of eight such metals, by 0.04 to 0.21 eV per atom.", "Elastic constants in GPa (atoms relaxed under strains of about 2%, x along a and y in the plane of a and b): C₁₁ = 341, C₁₂ = 85.7, C₁₃ = 95.1, C₂₂ = 464, C₂₃ = 42.1, C₃₃ = 376, C₄₄ = 167, C₅₅ = 136, C₆₆ = 193.", "A polycrystal, by Hill's mean: bulk modulus 180 GPa, shear modulus 161 GPa, Young's modulus 371 GPa, Poisson's ratio 0.16.", "With 256 k-points on the coarse mesh in place of 216, the bulk and shear moduli are 170 and 159 GPa, and single strains' stiffnesses move by up to 8%.", "Held at the hybrid's lattice and not its own, and with its atoms relaxed, r²SCAN gives a bulk modulus of 206 GPa and a shear modulus of 147 GPa."], "on_the_method": {"caveats": ["The DFT code strained the relaxed crystal in r²SCANh. Its largest moment is 2.59 μB. Its stresses are corrected for a coarse k-mesh by runs of r²SCAN.", "With 256 k-points on the coarse mesh in place of 216, the bulk and shear moduli are 170 and 159 GPa, and single strains' stiffnesses move by up to 8%.", "r²SCAN has next to no gap there, so that correction is rough. With unscreened exchange a metal's shear constants may be further off. HSE06 is poor for d metals. In a magnetic alloy or element, r²SCANh has several states of the d orbitals, and one of lower symmetry may lie below this one. In our tests in HSE06 one did in four of eight such metals, by 0.04 to 0.21 eV per atom."]}}, "run_times": {"this_calculation": ["r²SCAN relaxation in a fixed cell for the elastic constants, 7 runs (8 atoms, 4,416 k-points, spin-polarised): from 2.9 min (5 steps) to 8.1 min (4 steps) on 16 vCPUs, summing to 36 min.", "r²SCANh relaxation in a fixed cell for the elastic constants, 7 runs (8 atoms, 216 k-points, spin-polarised): from 5.1 min (6 steps) to 12 min (8 steps) on 16 vCPUs, summing to 50 min.", "r²SCAN single point for the elastic constants, 13 runs (8 atoms, spin-polarised): from 9 s (216 k-points) to 19 s (256 k-points) on 4 vCPUs, summing to 2.9 min.", "r²SCAN single point for the elastic constants, 7 runs (8 atoms, 4,416 k-points, spin-polarised): 55 s to 1.9 min each on 16 vCPUs, summing to 9.1 min.", "r²SCANh single point for the elastic constants, 6 runs (8 atoms, 256 k-points, spin-polarised): 70 s to 4.4 min each on 16 vCPUs, summing to 13 min.", "Together these used 29 vCPU-hours."]}}